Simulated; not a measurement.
{"formula": "KLiPbCl6", "space_group": "P312", "property": "electric field gradients and quadrupole couplings", "method": {"name": "r²SCAN+rVV10", "program": "dft", "known_error": "In our tests on 74 crystals, 83 quadrupole couplings of various elements lay typically 10% from the measured ones, and within 25% four times in five, though small ones can be far off."}, "notes": ["The gradients are for atoms at rest. Vzz is the tensor's principal value of largest size. A coupling is the size of eQVzz/h, for the isotope's tabulated quadrupole moment Q (Stone, IAEA, INDC(NDS)-0833, 2021).", "Spin–orbit coupling is left out, which can move the gradients at and beside Pb. In our tests it moved some heavy elements' by next to nothing, and Bi's in Bi₂Se₃ by over half.", "We haven't compared a gradient at Pb with measurement, so the known error doesn't cover it.", "The remaining notes are on the crystal's structure and ground state.", "The gap of a halide in r²SCAN+rVV10 is typically 25 to 35% too narrow, by our tests."], "values": {"sites": {"K": {"Vzz_1e21_V_per_m2": -0.75, "asymmetry": 0.0, "isotope": "39K", "quadrupole_coupling_size_MHz": 1.09, "highest_NQR_line_MHz": 0.544}, "Li": {"Vzz_1e21_V_per_m2": 0.0}, "Pb": {"Vzz_1e21_V_per_m2": -0.38, "asymmetry": 0.0}, "Cl": {"Vzz_1e21_V_per_m2": 18.4, "asymmetry": 0.18, "Vzz_axis": "towards a neighbouring Pb", "isotope": "35Cl", "quadrupole_coupling_size_MHz": 36.4, "highest_NQR_line_MHz": 18.3}}}, "structure": {"cell": {"a": 6.576, "c": 6.724}, "sites": [["K", "1a", 0, 0, 0], ["Li", "1d", "1/3", "2/3", 0.5], ["Pb", "1f", "2/3", "1/3", 0.5], ["Cl", "6l", 0.3693, -0.0001, 0.7175]], "relaxed_in": "r²SCAN+rVV10", "starting_structure": "a calculated one from the Alexandria database"}, "ground_state": {"method": "r²SCAN+rVV10", "program": "dft", "energy_above_hull_meV_per_atom": 36, "magnetic_order": "none"}, "notes_on_the_results": {"notes": ["By Löwdin's projections, Cl's p orbital along the axis of Vzz holds 1.61 electrons, and the two across it 1.94 each on average. These counts move charge from anions to cations, so they compare only between sites with like neighbours, and to about 0.03 electron. In our tests such counts followed large changes of a gradient, but not always those of about 10%.", "At Li, Vzz is under 0.005 in size, and is counted as zero."]}, "run_times": {"this_property": ["r²SCAN+rVV10 single point with electric field gradients (9 atoms, 192 k-points): 22 s on 4 vCPUs (Intel Xeon).", "r²SCAN+rVV10 single point (9 atoms, 192 k-points): 29 s on 4 vCPUs (Intel Xeon).", "Together these used 3.4 vCPU-minutes."]}}